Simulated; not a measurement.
{"formula": "Ca2NiAu3Ga4", "space_group": "P-4m2", "property": "optical response and colour of a metal", "method": {"name": "r²SCAN", "program": "dft", "known_error": "In our tests on 21 metals, its reflectance near 633 nm missed the measured one by 4 percentage points in the median, but by 19 to 28 in copper, TiN and AuAl₂, and in an earlier test by 38 in VN."}, "notes": ["The spectrum is that of independent particles, without local fields or spin–orbit coupling. The free electrons' damping isn't calculated, but taken as 0.1 eV. The transitions between bands are smeared by 0.1 eV, and their lifetimes, which would smooth peaks and dips, are left out.", "A reflectance is a flat surface's at normal incidence, and the colour is that of its mirror reflection in daylight. They and ε are means over polarisations. The film is free-standing and has that mean ε, and the sunlight is AM1.5G. The sphere is far smaller than the wavelength, and a value for a range is a mean over photon energy.", "r²SCAN puts the filled d bands of Au too high, so any transitions from them begin too low, in a true metal by some tenths of an eV.", "The lowest plasmon is taken as the first energy at which ε₁ rises through zero with an ε₂ under 2, or under 5 if that zero is sharp. The strongest peak of energy loss can lie far higher. Over 8 eV ε₁ often grazes zero, so the plasmon can be many eV wide, and another zero could have counted. Its energy hasn't been tested against measurement."], "structure": {"cell": {"a": 4.207, "c": 10.883}, "sites": [["Ca", "2g", 0, 0.5, 0.2434], ["Ni", "1a", 0, 0, 0], ["Au", "1b", 0.5, 0.5, 0], ["Au", "2g", 0, 0.5, 0.644], ["Ga", "1c", 0.5, 0.5, 0.5], ["Ga", "1d", 0, 0, 0.5], ["Ga", "2g", 0, 0.5, 0.877]], "relaxed_in": "r²SCAN", "starting_structure": "a calculated one from the Alexandria database"}, "values": {"unscreened_plasma_energy_of_free_electrons_eV": 5.15, "least_unscreened_plasma_energy_over_polarisations_eV": 2.8, "polarisation_of_plasmon_and_onset": "across c", "lowest_plasmon_eV": 11.91, "interband_onset_eV": null, "reflectance_percent": {"450 nm": 61, "550 nm": 64, "633 nm": 67, "650 nm": 67}, "permittivity_at_633_nm": {"ε1": -11, "ε2": 15}, "interband_ε2": {"0.5 eV": 86, "0.75 eV": 67, "1 eV": 36, "1.25 eV": 22, "1.5 eV": 19, "2 eV": 14, "3 eV": 6.6, "5 eV": 5.9}, "plasmonic_quality_−ε1/ε2_at_633_nm": 0.72, "colour_CIELAB": {"L*": 84, "a*": 1, "b*": 3, "C*": 3}, "sunlight_absorbed_by_an_opaque_piece_percent": 30, "daylight_through_a_10_nm_film_percent": 30, "width_of_hyperbolic_range_eV": 0.0, "absorption_of_a_small_sphere_in_water_um2_per_um3": {"400 to 700 nm": 24, "700 to 1350 nm": 4.5}, "mean_interband_ε2_from_800_to_2500_nm": 43}, "ground_state": {"method": "r²SCAN", "program": "dft", "energy_above_hull_meV_per_atom": 69, "magnetic_order": "none"}, "notes_on_the_results": {"notes": ["The free electrons' plasma energy is 5.15 eV (6.0 across c and 2.8 along c). The plasmon is given for light polarised across c, where the crystal conducts best. With the transitions between bands, the lowest plasmon lies at 11.91 eV, where that polarisation's ε₁ rises through zero and ε₂, with the free electrons' part, is 1.2.", "For light polarised across c, the ε₂ of the transitions between bands is already over 1 at 0.3 eV, the lowest energy that is looked at, so no onset is given. A clear window, in which it stays under 1 just above the plasmon, is looked for only where the plasmon lies under 5 eV.", "The absorption of a small sphere of it in water has no strong, clear peak between 0.5 and 5 eV, but rises to 72 μm² per μm³ by 5 eV. The sphere's plasmon needs ε₁ near −3.5 and a small ε₂.", "From 3.56 eV to 4.02 eV, ε₁ is negative for one polarisation and positive for another, and that is the widest of several such stretches. But to count as hyperbolic it has to be larger in size than ε₂ in both, and no such range is 0.05 eV wide. Within that stretch it comes nearest at 3.64 eV, where ε is −1.9 + 5.7i across c and 0.32 + 6.8i along c."]}, "run_times": {"this_property": ["r²SCAN single point with independent-particle optics (10 atoms, 300 k-points, 75-point k-mesh for the optics, 149 bands, k·p interpolation between the k-points): 84 s on 4 vCPUs (AMD EPYC)."]}}